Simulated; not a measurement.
{"formula": "Ag2CoV2S6", "space_group": "C2/m", "property": "magnetic ordering temperature, exchange couplings and magnons", "method": {"name": "r²SCAN linear response, with a classical Monte Carlo", "program": "The DFT code and UppASD 6.0.2"}, "notes": ["These values belong to the calculated collinear order, which may well not be the real one, and another order would have others.", "The spins are turned slightly, with all the electrons free to relax, and the energy is mapped on E = −Σ J e·e over pairs of unit vectors, so a positive J favours parallel spins.", "The model leaves out anisotropy, which can hold a collinear order against a small gain.", "The Curie–Weiss temperature is much rougher than an ordering temperature, and can have the wrong sign where couplings compete.", "A coupling's neighbours are the number of such pairs that an atom of its first site has, on average.", "With the same couplings, quantum spins S would have mean-field and Curie–Weiss temperatures (S + 1)/S times as large as these classical ones.", "The remaining notes are on the crystal's structure and ground state.", "r²SCAN can choose the wrong magnetic order, or give one to a crystal that really has none."], "caution": "Some of these results are doubtful; see the notes after them.", "structure": {"cell": {"a": 14.745, "b": 10.121, "c": 5.845, "beta": 102.93}, "sites": [["Ag", "4g", 0, 0.159, 0], ["Ag", "4h", 0, 0.3503, 0.5], ["Co", "4i", 0.2488, 0, 0.274], ["V", "8j", 0.2464, 0.1435, 0.7427], ["S", "4i", 0.1429, 0, 0.518], ["S", "4i", 0.3421, 0, 0.0011], ["S", "8j", 0.1618, 0.3344, 0.5363], ["S", "8j", 0.165, 0.1633, 0.055]], "relaxed_in": "r²SCAN", "starting_structure": "a calculated one from the Alexandria database"}, "values": {"curie_temperature_K": null, "mean_field_temperature_K": 488, "curie_weiss_temperature_K": 485, "model_keeps_the_order": false, "magnon_bandwidth_meV": null, "mean_spins_with_what_they_induce_μB": {"V": 1.5}, "chief_couplings": [{"pair": "V–V", "distance_Å": 2.9, "neighbours": 1, "J_meV": 97.3}, {"pair": "V–V", "distance_Å": 3.58, "neighbours": 1, "J_meV": 10.2}, {"pair": "V–V", "distance_Å": 3.68, "neighbours": 1, "J_meV": 1.2}, {"pair": "V–V", "distance_Å": 5.85, "neighbours": 2, "J_meV": 2.0}, {"pair": "V–V", "distance_Å": 6.53, "neighbours": 2, "J_meV": 5.8}, {"pair": "V–V", "distance_Å": 8.57, "neighbours": 1, "J_meV": -0.45}]}, "ground_state": {"method": "r²SCAN", "program": "dft", "energy_above_hull_meV_per_atom": 45, "magnetic_order": "ferromagnetic", "kind_of_order_is_decided_in_this_method": false}, "notes_on_the_results": {"notes": ["In this calculation it is an insulator. The moment on Co (0.21 μB) counts as induced, and not as a spin. Induced moments are by Hirshfeld's partitioning.", "All of one atom's couplings add up to: V +125 meV. The model fades them out between 7 and 14 Å, and each sum is of the faded ones, though the chief couplings are given whole.", "Cooled in UppASD, the model ends in another collinear order, 0.44 meV per spin below this order. That gain is 0.7% of the cooled state's energy. In that state the V–V pairs at 7.96 Å that are parallel in this order have a mean cosine of −1.00, and the V–V pairs at 8.57 Å that are parallel in this order have a mean cosine of −1.00.", "In a classical Monte Carlo (UppASD) the cooled state orders at 117 K, against 488 K in mean field. Since that state isn't the collinear order that was calculated, only the mean-field figure, which is nearly the same for both, is given as a value. In one direction its order has next to no stiffness, since its layers or chains are hardly coupled or since couplings cancel, and a lone layer or chain of such spins never quite orders. So the Monte Carlo's figure is only an estimate: the temperature at which the order spreads across the finite sample that was simulated, or across one of its layers. Whether and where the real crystal orders would depend on its anisotropy and on quantum fluctuations, which are left out.", "The response is on a k-mesh of 36 points, with a smearing of 0.05 eV.", "The remaining notes are on the crystal's structure and ground state.", "The crystal's relaxation began in space group C2/m with 11 atoms in the primitive cell, and didn't keep that symmetry.", "The magnetic order is undecided, since an order that lay near or below parallel spins in rougher runs has no final run on this structure.", "Without a U, the gap in r²SCAN of a compound with moments on an open d shell can be several times too narrow."]}, "run_times": {"this_property": ["r²SCAN single point (44 atoms, 24 k-points, spin-polarised, light settings): 29 s on 16 vCPUs (Intel Xeon).", "r²SCAN single point with exchange couplings (44 atoms, 36 k-points, spin-polarised): 7.7 min on 16 vCPUs (Intel Xeon).", "UppASD, classical Heisenberg Monte Carlo temperature scan with the model's ground state (8 spins and 396 couplings per cell, supercells of some thousands of spins): 4.3 min on 2 vCPUs (AMD EPYC).", "Together these used 2.3 vCPU-hours."]}}